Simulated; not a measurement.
{"formula": "FeSb2O4", "space_group": "P4_2/mbc", "property": "band gap", "method": {"name": "HSE06, without phonons or spin–orbit coupling, but for the values that name the coupling", "program": "dft", "known_error": "In our tests on 44 magnetic insulators of 3d metals, HSE06 missed the measured gap, mostly an edge of absorption, by 0.7 eV on average, and was usually too wide."}, "notes": ["Those differ slightly, which adds to the error of any difference between the runs, and can by itself fail a check.", "That is with the moments along c, and is only an estimate, since a magnet's band edges may be other states in the two methods.", "The remaining notes are on the crystal's structure and ground state.", "r²SCAN+U can choose the wrong magnetic order, or give one to a crystal that really has none."], "structure": {"cell": {"a": 8.694, "c": 5.916}, "sites": [["Fe", "4d", 0, 0.5, 0.25], ["Sb", "8h", 0.1661, 0.1768, 0], ["O", "8g", 0.1793, 0.6793, 0.25], ["O", "8h", 0.1398, 0.3987, 0]], "relaxed_in": "r²SCAN+U (U = 2.5 eV on Fe)", "starting_structure": "a measured one from the Crystallography Open Database"}, "values": {"band_gap_eV": 1.95, "gap_type": "direct", "valence_top_at": "Γ", "conduction_bottom_at": "Γ", "least_direct_gap_eV": 1.95, "band_gap_with_spin_orbit_eV": 1.94, "sizes_of_the_largest_moments_within_atomic_spheres_μB": {"Fe": 3.47}}, "measured": ["Measured: ordered moment 3.8 μB (for Fe, 4.2 K, neutron powder diffraction)."], "ground_state": {"method": "r²SCAN+U", "program": "dft", "energy_above_hull_meV_per_atom": 0, "band_gap_eV": 1.6, "band_gap_with_spin_orbit_eV": 1.58, "magnetic_order": "antiferromagnetic"}, "notes_on_the_results": {"notes": ["The gap with spin–orbit coupling is HSE06's, less the 0.01 eV that the coupling takes from the gap in r²SCAN+U on this structure."]}, "run_times": {"this_property": ["HSE06 single point (28 atoms, 16 k-points, spin-polarised): 63 s on 16 vCPUs (AMD EPYC).", "PBEsol+U single point, 2 runs (28 atoms, 8 k-points, spin-polarised): 14 to 17 s each on 4 vCPUs (AMD EPYC).", "PBEsol+U search for the lowest filling of the orbitals (28 atoms, 8 k-points, spin-polarised, light settings): 50 s on 4 vCPUs (AMD EPYC).", "HSE06 single point (28 atoms, 16 k-points, spin-polarised): 3.2 min on 16 vCPUs (AMD EPYC).", "Together these used 73 vCPU-minutes."]}}